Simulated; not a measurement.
{"formula": "Ni5Cu", "space_group": "P-6m2", "property": "orbital make-up of the electronic states", "method": {"name": "r²SCAN, with Löwdin's projections of the states", "program": "our DFT code", "known_error": "In our tests on 61 crystals, our DFT code and VASP agreed within 0.05 eV on a centre and 1 point on a share nine times in ten, but another choice of orbitals often changes a share by 10 to 60% of itself, and typically moves a centre by 0.1 eV, or by 0.3 for an early metal's d and 0.7 for a metal's p."}, "notes": ["Our DFT code projects the states on free atoms' orbitals, made orthogonal by Löwdin's method, and our own script averages over energy, so counts and shares are approximate.", "A shell's centre is the mean energy of the middle 80% of its filled states, over all its element's atoms, and its marks are the means around their 10% and 90% points. Its count includes its share of the bonds, so a formally empty shell has one too.", "Energies are from the Fermi level, and states are counted down to −12 eV. A shell may have gaps between its marks, so its centre is a mean and needn't be a level. Weight in a distant band can pull a mark far out, and the centre too.", "Densities of states are of both spins, and are converged to about 5%, except beside narrow peaks and in dips. Those at the Fermi level are averaged over about 0.1 eV, so beside a steep edge they take in its tail.", "The rest of the states lies in shells that aren't named, such as most elements' outer s, or in no orbital, as between the atoms. Most metals' empty p shells aren't projected on, so their neighbours' counts and shares take in part of that weight.", "The remaining notes are on the crystal's structure and ground state.", "r²SCAN can give a metal moments that are too large, or that the real one lacks, and can choose the wrong order."], "caution": "The crystal's structure or ground state is in some doubt; see the notes after the results.", "structure": {"cell": {"a": 2.464, "c": 12.216}, "sites": [["Ni", "1a", 0, 0, 0], ["Ni", "2g", 0, 0, 0.3291], ["Ni", "2h", "1/3", "2/3", 0.1658], ["Cu", "1d", "1/3", "2/3", 0.5]], "relaxed_in": "r²SCAN", "starting_structure": "a calculated one from the Alexandria database"}, "values": {"filled_shells": {"Ni 3d": {"electrons_per_atom": 8.8, "centre_eV": -2.36, "lower_mark_eV": -4.4, "upper_mark_eV": -0.7}, "Cu 3d": {"electrons_per_atom": 9.8, "centre_eV": -2.99, "lower_mark_eV": -4.6, "upper_mark_eV": -1.4}}, "states_at_the_fermi_level_per_eV_per_atom": 1.08, "mean_states_per_eV_per_atom_in_ranges_from_the_fermi_level": {"−1.5 to 0 eV": 1.68, "−0.3 to 0 eV": 0.93, "0 to 0.3 eV": 1.28, "0 to 1.5 eV": 0.62}, "shares_at_the_fermi_level_percent": {"Ni 3d": 90, "Cu 3d": 2, "the rest": 9}, "states_at_the_fermi_level_per_eV_per_atom_of_its_element": {"Ni 3d": 1.17, "Cu 3d": 0.11}}, "ground_state": {"method": "r²SCAN", "program": "our DFT code", "energy_above_hull_meV_per_atom": 49, "magnetic_order": "antiferromagnetic", "kind_of_order_is_decided_in_this_method": false}, "notes_on_the_results": {"notes": ["Within 1.5 eV of the Fermi level the density of states, per eV and atom and averaged over about 0.1 eV, is highest (3.08) at −1.15 eV. Within 1.5 eV of the Fermi level it is lowest (0.29) at the upper end of that range.", "The remaining notes are on the crystal's structure and ground state.", "Another structure of this formula, one from Alexandria in space group P4/mmm, lies 25 meV per atom below the crystal.", "The magnetic order is undecided, since the lowest states are too close to rank with confidence."]}, "run_times": {"this_property": ["Our DFT code, r²SCAN single point with density of states (12 atoms, 768 k-points, 2,700-point k-mesh for the density of states, spin-polarised): 82 s on 16 vCPUs (Intel Xeon)."]}}